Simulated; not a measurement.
{"formula": "CuSnF5", "space_group": "C2/c", "property": "electric field gradients and quadrupole couplings", "method": {"name": "r²SCAN", "program": "dft", "known_error": "In our tests on 74 crystals, 83 quadrupole couplings of various elements lay typically 10% from the measured ones, and within 25% four times in five, though small ones can be far off."}, "notes": ["The gradients are for atoms at rest. Vzz is the tensor's principal value of largest size. A coupling is the size of eQVzz/h, for the isotope's tabulated quadrupole moment Q (Stone, IAEA, INDC(NDS)-0833, 2021). A site's number counts its element's sites in the structure's order.", "Spin–orbit coupling is left out, which can move the gradients at and beside Sn. In our tests it moved some heavy elements' by next to nothing, and Bi's in Bi₂Se₃ by over half.", "The remaining notes are on the crystal's structure and ground state.", "r²SCAN puts Cu's and Ag's filled d levels too high, so such a compound's gap is typically 1 to 2 eV too narrow, and can close."], "values": {"sites": {"Cu": {"Vzz_1e21_V_per_m2": -1.84, "asymmetry": 0.66, "Vzz_axis": "towards a neighbouring F", "isotope": "63Cu", "quadrupole_coupling_size_MHz": 9.79, "highest_NQR_line_MHz": 5.24}, "Sn": {"Vzz_1e21_V_per_m2": 15.1, "asymmetry": 0.52}, "F1": {"Vzz_1e21_V_per_m2": 14.5, "asymmetry": 0.19}, "F2": {"Vzz_1e21_V_per_m2": 14.2, "asymmetry": 0.21}, "F3": {"Vzz_1e21_V_per_m2": 15.6, "asymmetry": 0.02}}}, "structure": {"cell": {"a": 8.682, "b": 6.69, "c": 8.032, "beta": 117.47}, "sites": [["Cu", "4e", 0, 0.503, 0.25], ["Sn", "4a", 0, 0, 0], ["F", "4e", 0, 0.9272, 0.25], ["F", "8f", 0.0408, 0.2813, 0.4671], ["F", "8f", 0.2479, 0.4447, 0.8627]], "relaxed_in": "r²SCAN", "starting_structure": "a calculated one from the Alexandria database"}, "ground_state": {"method": "r²SCAN", "program": "dft", "energy_above_hull_meV_per_atom": 95, "magnetic_order": "none"}, "notes_on_the_results": {"notes": ["By Löwdin's projections, Cu's d orbitals hold 9.77 electrons, and dxy + dx²−y² − (dxz + dyz)/2 − dz² is +0.15, with z along the axis of Vzz. These counts move charge from anions to cations, so they compare only between sites with like neighbours, and to about 0.03 electron. A positive imbalance makes Vzz more positive, but uneven p orbitals, which aren't counted, often outweigh it."]}, "run_times": {"this_property": ["r²SCAN single point with electric field gradients, 2 runs (14 atoms): 16 s (486 k-points) and 21 s (1,024 k-points) on 16 vCPUs (AMD EPYC).", "r²SCAN single point (14 atoms, 486 k-points): 18 s on 16 vCPUs (AMD EPYC).", "Together these used 15 vCPU-minutes."]}}